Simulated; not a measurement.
{"formula": "Ti3Ir", "space_group": "Pm-3n", "property": "relaxed structure and ground state", "method": {"name": "MS2", "program": "VASP 6.6.1", "in_general": "The crystal is relaxed with density functional theory in VASP, a plane-wave PAW code, using MS2, a meta-GGA functional, with spin. DFT starts from a learned potential's guess (PET-MAD or PET-OMat) where that lies near the starting structure, and from the starting structure too where the guess goes far. A few collinear magnetic orders are tried wherever a moment survives, and the relaxation keeps the starting symmetry unless such an order lowers it. All this is at 0 K, for perfectly ordered crystals, without zero-point energy, spin–orbit coupling, a Hubbard U or long-range dispersion forces. VASP gives the energies, forces and stresses, and our own optimiser moves the atoms and the cell, with the stress corrected for the finite cutoff. In our tests, runs on one structure settled in states up to 0.17 eV per atom apart, and volumes were up to 8% too small.", "caveats": ["In our tests on magnetic metals, MS2's runs in VASP on one structure settled in states up to 0.17 eV per atom apart."]}, "structure": {"cell": {"a": 4.985}, "sites": [["Ti", "6c", 0.25, 0, 0.5], ["Ir", "2a", 0, 0, 0]], "relaxed_in": "MS2", "starting_structure": "a measured one from the Crystallography Open Database", "before_relaxation": {"space_group": "Pm-3n", "cell": {"a": 5.009}, "sites": [["Ti", "6c", 0.25, 0, 0.5], ["Ir", "2a", 0, 0, 0]]}}, "values": {"volume_Å3_per_atom": 15.48, "density_g_per_cm3": 9.0, "formation_energy_eV_per_atom": -0.565, "band_gap_eV": 0.0, "magnetic_order": "ferrimagnetic", "net_spin_moment_μB_per_formula_unit": 0.25, "largest_atomic_spin_moment_μB": 0.28}, "measured": ["Measured at an unlisted temperature: a = 5.009 Å (Eremenko et al., Soviet Powder Metallurgy and Metal Ceramics 5, 487, 1966; COD 1537950). The relaxed volume is 1.4% smaller."], "notes_on_the_results": {"notes": ["Relaxed Ti₃Ir: space group Pm-3n, 8 atoms in the primitive cell, 15.48 Å³ per atom, 9.00 g/cm³", "Neighbours: Ti has 10 Ti (2 at 2.49 and 8 at 3.05 Å) and 4 Ir at 2.79 Å. Ir has 12 Ti at 2.79 Å [icosahedron].", "Formation energy: −0.565 eV per atom, from hcp Ti (space group P6_3/mmc) and fcc Ir (space group Fm-3m).", "Magnetism: ferrimagnetic, with a net moment of 0.25 μB per formula unit (μ₀M = 0.047 T). Spins are parallel out to 2.49 Å, and opposed in 2/3 of the Ti–Ti pairs at 3.05 Å. The moments within atomic spheres, whose radii are about 0.4 of each atom's shortest bond and so grow with it, are Ti 0.23 and −0.28 μB. DFT often gives a metal weak moments that the real one lacks, so these may not be real.", "This is the lowest state found from eight collinear starts. On the structure relaxed from parallel spins, rougher runs with fewer k-points give the states these energies in meV per Ti, by the share of Ti–Ti pairs that are opposed: this order (2/3 at 3.05 Å and none at 4.98 Å), −3.7; 2/3 at 4.98 Å (0.2 μB on only 1/3 of the Ti), −0.3; parallel (0.1 μB on Ti), 0; no moments, +1.0. With each relaxed and with the full k-points, this state lies 4.1 meV per Ti below parallel spins.", "Band gap (MS2): none, so it is a metal. The density of states at the Fermi level, averaged over about 0.1 eV, is 1.02 per eV per atom. Its spin polarisation is 1%, in favour of the majority spin."]}, "run_times": {"this_calculation": ["VASP, MS2 single point, 9 runs (8 atoms): from 1.9 min (256 k-points, light settings) to 5.9 min (500 k-points, spin-polarised) on 4 vCPUs, summing to 35 min.", "VASP, MS2 single point, 4 runs (spin-polarised): from 5.0 min (8 atoms, 500 k-points) to 14 min (16 atoms, 128 k-points, light settings) on 16 vCPUs, summing to 43 min.", "The learned potential PET-OMat, finite-difference Hessian to precondition DFT's relaxation, 4 runs: from 8 s (8 atoms) to 9 s (16 atoms) on 4 vCPUs, summing to 35 s.", "VASP, MS2 relaxation, 4 runs (spin-polarised): from 6.2 min (8 atoms, 256 k-points, 3 steps) to 43 min (16 atoms, 250 k-points, 4 steps) on 16 vCPUs, summing to 63 min.", "VASP, MS2 single point with band energies (8 atoms, 500 k-points, bands at 100 k-points, spin-polarised): 8.7 min on 16 vCPUs (Intel Xeon).", "Together these used 33 vCPU-hours."]}}